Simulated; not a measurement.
{"formula": "TiO", "space_group": "P-62m", "property": "electric field gradients and quadrupole couplings", "method": {"name": "r²SCAN+U (U = 1.4 eV on Ti)", "program": "dft", "known_error": "In our tests on 74 crystals, none a known magnet or with a U, 83 quadrupole couplings lay typically 10% from the measured ones, but small ones can be far off, and in four salts with nearly degenerate d orbitals Fe's Mössbauer splittings were mostly 1.6 to 3 times too large."}, "notes": ["The gradients are for atoms at rest. Vzz is the tensor's principal value of largest size. A coupling is the size of eQVzz/h, for the isotope's tabulated quadrupole moment Q (Stone, IAEA, INDC(NDS)-0833, 2021). A site's number counts its element's sites in the structure's order.", "The gradients are those of the magnetic state, whose order, uneven filling of the orbitals or slight distortion can give a site a gradient or an asymmetry that the structure's symmetry forbids. Where it makes a site's atoms differ, the largest is given. An NQR line leaves out the hyperfine field of that order, which would split it.", "The remaining notes are on the crystal's structure and ground state.", "r²SCAN+U can choose the wrong magnetic order, or give one to a crystal that really has none.", "A U can give moments to a compound with one d electron that really has none, as it does the metal SrVO₃, and VO₂, whose ions really pair."], "caution": "Some of these results are doubtful; see the notes after them.", "structure": {"cell": {"a": 5.009, "c": 2.893}, "sites": [["Ti", "1a", 0, 0, 0], ["Ti", "2d", "1/3", "2/3", 0.5], ["O", "3f", 0.3917, 0, 0]], "relaxed_in": "r²SCAN+U (U = 1.4 eV on Ti)", "starting_structure": "a calculated one from the Materials Project"}, "values": {"sites": {"Ti1": {"Vzz_1e21_V_per_m2": 2.12, "asymmetry": 0.0, "Vzz_axis": "along c", "isotope": "49Ti", "quadrupole_coupling_size_MHz": 12.6, "highest_NQR_line_MHz": 2.71}, "Ti2": {"Vzz_1e21_V_per_m2": -2.67, "asymmetry": 0.0, "Vzz_axis": "along c", "isotope": "49Ti", "quadrupole_coupling_size_MHz": 15.9, "highest_NQR_line_MHz": 3.42}, "O": {"Vzz_1e21_V_per_m2": -1.28, "asymmetry": 0.77, "isotope": "17O", "quadrupole_coupling_size_MHz": 0.792, "highest_NQR_line_MHz": 0.218}}}, "ground_state": {"method": "r²SCAN+U", "program": "dft", "energy_above_hull_meV_per_atom": 13, "magnetic_order": "antiferromagnetic"}, "notes_on_the_results": {"notes": ["At O, a coarser mesh of k-points may change the gradient by up to a quarter, or by 0.04 × 10²¹ V/m² where it is small.", "The remaining notes are on the crystal's structure and ground state.", "The lowest calculated mixture of competing phases rests on the fitted energy of Ti, with which that metal's compounds are usually off by 0.1 eV for each of its atoms, and seldom by over 0.3. Alloys and other metal-rich compounds of Ti are left out in r²SCAN+U, and one of them might lower the mixture.", "The electrons with a U may settle in several states, and this is the lowest that a search found in this cell.", "The crystal comes out as a metal with its U, which suits insulators: a U favours moments, and an order of charges or orbitals that would open a gap can be missed."]}, "run_times": {"this_property": ["r²SCAN+U single point with electric field gradients, 2 runs (12 atoms, spin-polarised): 21 s (900 k-points) and 49 s (1,859 k-points) on 16 vCPUs (AMD EPYC)."]}}